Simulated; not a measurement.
{"formula": "HfSi", "space_group": "Cmcm", "property": "surface energy and work function", "of": {"face": "(1 1 1)", "termination": "Si, with Hf at 0.17 Å beneath it as cut"}, "method": {"name": "r²SCAN on a slab", "program": "dft", "known_error": "In our r²SCAN tests, work functions were 0.2 eV too low on average and up to 0.7 (37 faces of 16 crystals), and five elements' mean surface energies within 21% of measurement; compounds' are untested."}, "notes": ["The surface stress is rough: in our test on one face of a metal, it went from 0.8 to 1.9 N/m with the mesh and the thickness.", "The cut breaks 22.5 Hf–Si (2.71 to 2.87 Å), 11.3 Hf–Hf (3.32 to 3.41 Å) and 3.8 Si–Si (2.42 Å) bonds per nm², for the two new faces together.", "The slab is bare and stoichiometric. A learned potential (PET-OMat) chose its cut and starting positions, from which r²SCAN relaxed it. A reconstruction may have been missed, and no other thickness was tried.", "The values leave out spin–orbit coupling."], "values": {"surface_energy_J_per_m2": 1.6, "work_function_eV": 4.21, "tensile_surface_stress_averaged_over_directions_N_per_m": 2.0, "outer_atoms_move_out_from_slab_middle_A": {"Si": 0.12}}, "structure": {"cell": {"a": 3.695, "b": 9.798, "c": 3.727}, "sites": [["Hf", "4c", 0, 0.146, 0.25], ["Si", "4c", 0, 0.4213, 0.25]], "relaxed_in": "r²SCAN", "starting_structure": "a calculated one from the Alexandria database", "slab": {"atoms": 24, "thickness_A": 15.2, "surface_cell": {"a": 5.24, "b": 5.25, "gamma": 104.4}}}, "ground_state": {"method": "r²SCAN", "program": "dft", "energy_above_hull_meV_per_atom": 0, "magnetic_order": "none"}, "run_times": {"this_property": ["The learned potential PET-OMat, first guess at the structure, which DFT may not use (4 atoms): 10 s on 4 vCPUs (Intel Xeon).", "The learned potential PET-OMat, screening and relaxations of candidate slabs, 3 runs (at most 112 atoms): from 18 s (1 face) to 65 s (13 faces) on 16 vCPUs, summing to 1.8 min.", "r²SCAN relaxation in a fixed cell, 3 runs (cell with vacuum): from 17 s (12 atoms, 100 k-points, 5 steps) to 53 s (24 atoms, 49 k-points, 6 steps) on 16 vCPUs (AMD EPYC), summing to 94 s.", "r²SCAN single point, 3 runs (cell with vacuum): from 11 s (12 atoms, 225 k-points) to 61 s (24 atoms, 121 k-points) on 16 vCPUs (AMD EPYC), summing to 94 s.", "r²SCAN single point, 3 runs (4 atoms): from 30 s (4,050 k-points) to 63 s (3,146 k-points) on 4 vCPUs (AMD EPYC), summing to 2.2 min.", "Together these used 88 vCPU-minutes.", "These runs were for 3 cuts of its faces together."]}}